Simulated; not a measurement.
{"material": "amorphous Ta₀.₇Y₀.₃O₂.₂ on GaN", "family": "amorphous insulators on GaN and silicon carbide", "design": {"channel": "GaN", "host": "Ta", "guest": "Y", "share": 0.3, "nitrogen": 0}, "what": "one periodic stack of amorphous Ta₀.₇Y₀.₃O₂.₂ and GaN(0001), with two interfaces", "formula": "Ga120Ta21Y9H18N120O75", "method": "Quenched from the melt with the learned potential PET-MAD, and partly relaxed in r²SCAN with the channel's inner planes held. The barriers use this stack's line-up, HSE06 edges for the channel, and dielectric-dependent PBE0 edges for the vibrating glass. The channel is two mirrored halves, whose backs are capped with hydrogen and face each other across a gap.", "check_against_measurements": {"summary": "Barriers for holes were compared with 18 photoemission values from three groups, mostly of simple oxides on GaN. A change of insulator within one group's values was 0.63 eV off, against 1.03 eV for predicting no change, but among the metal oxides alone it was hardly better than predicting no change. Barriers for electrons failed the same check (1.6 eV off, no better than no change), and oxynitrides, the interface's own dipole and the other properties are unchecked.", "properties": {"barrier for holes": {"bar": "missed, with an error in a change of 0.63 eV, where 0.5 was allowed and predicting no change gives 1.03", "least_change_taken_as_resolved": "0.65 eV"}}, "failed": {"barrier for electrons": "an error in a change of 1.63 eV, against a bar of 0.50 and 1.60 for predicting no change"}}, "known_limit": "Against 12 measured cases on GaN and SiC, ten of this method's conduction edges were within about 0.8 eV, as often high as low. MgO's was about 3 eV too low, and that of an oxide of Al and Ti 1.5 eV too high. So a change in the barrier for electrons between insulators was no better than predicting none.", "caveats": ["By our own rule, a cell is partly crystallised if its cations' strongest Bragg peak is over half a perfect crystal's. Glassy ones have 0.15 to 0.4 of it, and some lie between.", "The hybrid's gaps of these glasses can miss those of real films by about 2 eV either way. Silica's is 9.9 eV against a measured 8.9 (Afanas'ev and Stesmans, 2000), and MgO's barriers on GaN are 2.3 eV for holes and 0.1 for electrons, against a measured 1.2 and 2.8 (Supardan and colleagues, 2019)."], "against_photoemission": "This very pair wasn't compared. In the check's Ta₂O₅ on GaN, the insulator's conduction edge over the channel's valence edge is 0.78 eV above one group's measured value, and the barrier for holes is 0.44 eV above one group's measured value. This design may miss by another amount.", "quench_ps": 13.8, "partly_crystallised": false, "strongest_bragg_peak_of_the_cations": 0.21, "barriers_ev": {"electrons": 1.523, "holes": 1.173}, "r2scan_gap_at_one_k_point_ev": 2.259, "largest_force_left_ev_angstrom": 0.073, "structure_from_learned_potential": {"lattice_angstrom": [[9.567, 5.524, 0.0], [-9.567, 5.524, 0.0], [0.0, 0.0, 46.327]], "sites_fractional": [["Ga", 0.0014, 0.5, 0.606], ["Ga", 0.1662, 0.8352, 0.6043], ["Ga", 0.0006, 0.0026, 0.6068], ["Ga", 0.166, 0.3342, 0.6059], ["Ga", 0.3343, 0.6709, 0.6059], ["Ga", 0.3318, 0.1701, 0.6051], ["Ga", 0.5, 0.5022, 0.6054], ["Ga", 0.6648, 0.8364, 0.6058], ["Ga", 0.5008, 0.0051, 0.6052], ["Ga", 0.6672, 0.3402, 0.604], ["Ga", 0.8387, 0.669, 0.6028], ["Ga", 0.8322, 0.1697, 0.606], ["N", 0.1672, 0.6678, 0.592], ["N", 0.3337, 0.0034, 0.5919], ["N", 0.1645, 0.1686, 0.5914], ["N", 0.3329, 0.5025, 0.5926], ["N", 0.4994, 0.837, 0.5914], ["N", 0.4975, 0.3362, 0.591], ["N", 0.6676, 0.6701, 0.5921], ["N", 0.8325, 0.0024, 0.5926], ["N", 0.667, 0.1708, 0.5918], ["N", 0.838, 0.5013, 0.5904], ["N", 0.002, 0.8387, 0.5911], ["N", 0.0001, 0.3327, 0.5916], ["Ga", 0.1666, 0.6662, 0.5498], ["Ga", 0.3337, 0.0008, 0.5496], ["Ga", 0.166, 0.1669, 0.5497], ["Ga", 0.333, 0.5, 0.55], ["Ga", 0.5, 0.8337, 0.5496], ["Ga", 0.4994, 0.3336, 0.5493], ["Ga", 0.6664, 0.6672, 0.5497], ["Ga", 0.8336, 0.0005, 0.5502], ["Ga", 0.6671, 0.167, 0.5496], ["Ga", 0.8345, 0.4998, 0.549], ["Ga", 0.0006, 0.8348, 0.5493], ["Ga", 1.0, 0.333, 0.5498], ["N", 0.0, 0.5, 0.5358], ["N", 0.1667, 0.8333, 0.5358], ["N", 0.0, 0.0, 0.5358], ["N", 0.1667, 0.3333, 0.5358], ["N", 0.3333, 0.6667, 0.5358], ["N", 0.3333, 0.1667, 0.5358], ["N", 0.5, 0.5, 0.5358], ["N", 0.6667, 0.8333, 0.5358], ["N", 0.5, 0.0, 0.5358], ["N", 0.6667, 0.3333, 0.5358], ["N", 0.8333, 0.6667, 0.5358], ["N", 0.8333, 0.1667, 0.5358], ["Ga", 0.0, 0.5, 0.4935], ["Ga", 0.1667, 0.8333, 0.4935], ["Ga", 0.0, 0.0, 0.4935], ["Ga", 0.1667, 0.3333, 0.4935], ["Ga", 0.3333, 0.6667, 0.4935], ["Ga", 0.3333, 0.1667, 0.4935], ["Ga", 0.5, 0.5, 0.4935], ["Ga", 0.6667, 0.8333, 0.4935], ["Ga", 0.5, 0.0, 0.4935], ["Ga", 0.6667, 0.3333, 0.4935], ["Ga", 0.8333, 0.6667, 0.4935], ["Ga", 0.8333, 0.1667, 0.4935], ["N", 0.1667, 0.6667, 0.4797], ["N", 0.3333, 1.0, 0.4797], ["N", 0.1667, 0.1667, 0.4797], ["N", 0.3333, 0.5, 0.4797], ["N", 0.5, 0.8333, 0.4797], ["N", 0.5, 0.3333, 0.4797], ["N", 0.6667, 0.6667, 0.4797], ["N", 0.8333, 1.0, 0.4797], ["N", 0.6667, 0.1667, 0.4797], ["N", 0.8333, 0.5, 0.4797], ["N", 0.0, 0.8333, 0.4797], ["N", 1.0, 0.3333, 0.4797], ["Ga", 0.1667, 0.6667, 0.4375], ["Ga", 0.3333, 1.0, 0.4375], ["Ga", 0.1667, 0.1667, 0.4375], ["Ga", 0.3333, 0.5, 0.4375], ["Ga", 0.5, 0.8333, 0.4375], ["Ga", 0.5, 0.3333, 0.4375], ["Ga", 0.6667, 0.6667, 0.4375], ["Ga", 0.8333, 1.0, 0.4375], ["Ga", 0.6667, 0.1667, 0.4375], ["Ga", 0.8333, 0.5, 0.4375], ["Ga", 0.0, 0.8333, 0.4375], ["Ga", 1.0, 0.3333, 0.4375], ["N", 0.0, 0.5, 0.4236], ["N", 0.1667, 0.8333, 0.4236], ["N", 0.0, 0.0, 0.4236], ["N", 0.1667, 0.3333, 0.4236], ["N", 0.3333, 0.6667, 0.4236], ["N", 0.3333, 0.1667, 0.4236], ["N", 0.5, 0.5, 0.4236], ["N", 0.6667, 0.8333, 0.4236], ["N", 0.5, 0.0, 0.4236], ["N", 0.6667, 0.3333, 0.4236], ["N", 0.8333, 0.6667, 0.4236], ["N", 0.8333, 0.1667, 0.4236], ["Ga", 0.0, 0.5, 0.3814], ["Ga", 0.1667, 0.8333, 0.3814], ["Ga", 0.0, 0.0, 0.3814], ["Ga", 0.1667, 0.3333, 0.3814], ["Ga", 0.3333, 0.6667, 0.3814], ["Ga", 0.3333, 0.1667, 0.3814], ["Ga", 0.5, 0.5, 0.3814], ["Ga", 0.6667, 0.8333, 0.3814], ["Ga", 0.5, 0.0, 0.3814], ["Ga", 0.6667, 0.3333, 0.3814], ["Ga", 0.8333, 0.6667, 0.3814], ["Ga", 0.8333, 0.1667, 0.3814], ["N", 0.1667, 0.6667, 0.3676], ["N", 0.3333, 1.0, 0.3676], ["N", 0.1667, 0.1667, 0.3676], ["N", 0.3333, 0.5, 0.3676], ["N", 0.5, 0.8333, 0.3676], ["N", 0.5, 0.3333, 0.3676], ["N", 0.6667, 0.6667, 0.3676], ["N", 0.8333, 1.0, 0.3676], ["N", 0.6667, 0.1667, 0.3676], ["N", 0.8333, 0.5, 0.3676], ["N", 0.0, 0.8333, 0.3676], ["N", 1.0, 0.3333, 0.3676], ["H", 0.3333, 1.0, 0.3456], ["H", 0.1667, 0.1667, 0.3456], ["H", 0.3333, 0.5, 0.3456], ["H", 0.5, 0.8333, 0.3456], ["H", 0.6667, 0.6667, 0.3456], ["H", 0.6667, 0.1667, 0.3456], ["H", 0.8333, 0.5, 0.3456], ["H", 0.0, 0.8333, 0.3456], ["H", 1.0, 0.3333, 0.3456], ["Ga", 0.0024, 0.5007, 0.0016], ["Ga", 0.1658, 0.828, 0.002], ["Ga", 0.9963, 0.9957, 0.001], ["Ga", 0.1643, 0.328, 0.0023], ["Ga", 0.3292, 0.6613, 0.0001], ["Ga", 0.3267, 0.1596, 0.0001], ["Ga", 0.4957, 0.4967, 0.001], ["Ga", 0.662, 0.8329, 0.0026], ["Ga", 0.4973, 0.9969, 0.0004], ["Ga", 0.673, 0.3357, 0.9976], ["Ga", 0.8281, 0.6681, 0.9984], ["Ga", 0.833, 0.1682, 0.0004], ["N", 0.1673, 0.6641, 0.0154], ["N", 0.3319, 0.9971, 0.0148], ["N", 0.1638, 0.1604, 0.0152], ["N", 0.3293, 0.4963, 0.0147], ["N", 0.4927, 0.8297, 0.0143], ["N", 0.5003, 0.3287, 0.0116], ["N", 0.6618, 0.6636, 0.0145], ["N", 0.8315, 0.0013, 0.0147], ["N", 0.665, 0.1658, 0.0128], ["N", 0.8339, 0.5041, 0.0131], ["N", 0.9978, 0.8297, 0.0133], ["N", 0.9985, 0.3321, 0.0149], ["Ga", 0.1672, 0.6663, 0.0567], ["Ga", 0.3333, 0.9998, 0.0563], ["Ga", 0.1665, 0.1655, 0.0566], ["Ga", 0.3329, 0.5, 0.0564], ["Ga", 0.4984, 0.8328, 0.0563], ["Ga", 0.5004, 0.3323, 0.0551], ["Ga", 0.6665, 0.666, 0.0563], ["Ga", 0.8336, 0.001, 0.0564], ["Ga", 0.6666, 0.1669, 0.0555], ["Ga", 0.8332, 0.5009, 0.0555], ["Ga", 0.9994, 0.8325, 0.0558], ["Ga", 0.9998, 0.3332, 0.0565], ["N", 0.0, 0.5, 0.0699], ["N", 0.1667, 0.8333, 0.0699], ["N", 0.0, 0.0, 0.0699], ["N", 0.1667, 0.3333, 0.0699], ["N", 0.3333, 0.6667, 0.0699], ["N", 0.3333, 0.1667, 0.0699], ["N", 0.5, 0.5, 0.0699], ["N", 0.6667, 0.8333, 0.0699], ["N", 0.5, 0.0, 0.0699], ["N", 0.6667, 0.3333, 0.0699], ["N", 0.8333, 0.6667, 0.0699], ["N", 0.8333, 0.1667, 0.0699], ["Ga", 0.0, 0.5, 0.1121], ["Ga", 0.1667, 0.8333, 0.1121], ["Ga", 0.0, 0.0, 0.1121], ["Ga", 0.1667, 0.3333, 0.1121], ["Ga", 0.3333, 0.6667, 0.1121], ["Ga", 0.3333, 0.1667, 0.1121], ["Ga", 0.5, 0.5, 0.1121], ["Ga", 0.6667, 0.8333, 0.1121], ["Ga", 0.5, 0.0, 0.1121], ["Ga", 0.6667, 0.3333, 0.1121], ["Ga", 0.8333, 0.6667, 0.1121], ["Ga", 0.8333, 0.1667, 0.1121], ["N", 0.1667, 0.6667, 0.1259], ["N", 0.3333, 1.0, 0.1259], ["N", 0.1667, 0.1667, 0.1259], ["N", 0.3333, 0.5, 0.1259], ["N", 0.5, 0.8333, 0.1259], ["N", 0.5, 0.3333, 0.1259], ["N", 0.6667, 0.6667, 0.1259], ["N", 0.8333, 1.0, 0.1259], ["N", 0.6667, 0.1667, 0.1259], ["N", 0.8333, 0.5, 0.1259], ["N", 0.0, 0.8333, 0.1259], ["N", 1.0, 0.3333, 0.1259], ["Ga", 0.1667, 0.6667, 0.1682], ["Ga", 0.3333, 1.0, 0.1682], ["Ga", 0.1667, 0.1667, 0.1682], ["Ga", 0.3333, 0.5, 0.1682], ["Ga", 0.5, 0.8333, 0.1682], ["Ga", 0.5, 0.3333, 0.1682], ["Ga", 0.6667, 0.6667, 0.1682], ["Ga", 0.8333, 1.0, 0.1682], ["Ga", 0.6667, 0.1667, 0.1682], ["Ga", 0.8333, 0.5, 0.1682], ["Ga", 0.0, 0.8333, 0.1682], ["Ga", 1.0, 0.3333, 0.1682], ["N", 0.0, 0.5, 0.182], ["N", 0.1667, 0.8333, 0.182], ["N", 0.0, 0.0, 0.182], ["N", 0.1667, 0.3333, 0.182], ["N", 0.3333, 0.6667, 0.182], ["N", 0.3333, 0.1667, 0.182], ["N", 0.5, 0.5, 0.182], ["N", 0.6667, 0.8333, 0.182], ["N", 0.5, 0.0, 0.182], ["N", 0.6667, 0.3333, 0.182], ["N", 0.8333, 0.6667, 0.182], ["N", 0.8333, 0.1667, 0.182], ["Ga", 0.0, 0.5, 0.2242], ["Ga", 0.1667, 0.8333, 0.2242], ["Ga", 0.0, 0.0, 0.2242], ["Ga", 0.1667, 0.3333, 0.2242], ["Ga", 0.3333, 0.6667, 0.2242], ["Ga", 0.3333, 0.1667, 0.2242], ["Ga", 0.5, 0.5, 0.2242], ["Ga", 0.6667, 0.8333, 0.2242], ["Ga", 0.5, 0.0, 0.2242], ["Ga", 0.6667, 0.3333, 0.2242], ["Ga", 0.8333, 0.6667, 0.2242], ["Ga", 0.8333, 0.1667, 0.2242], ["N", 0.1667, 0.6667, 0.2381], ["N", 0.3333, 1.0, 0.2381], ["N", 0.1667, 0.1667, 0.2381], ["N", 0.3333, 0.5, 0.2381], ["N", 0.5, 0.8333, 0.2381], ["N", 0.5, 0.3333, 0.2381], ["N", 0.6667, 0.6667, 0.2381], ["N", 0.8333, 1.0, 0.2381], ["N", 0.6667, 0.1667, 0.2381], ["N", 0.8333, 0.5, 0.2381], ["N", 0.0, 0.8333, 0.2381], ["N", 1.0, 0.3333, 0.2381], ["H", 0.3333, 1.0, 0.2601], ["H", 0.1667, 0.1667, 0.2601], ["H", 0.3333, 0.5, 0.2601], ["H", 0.5, 0.8333, 0.2601], ["H", 0.6667, 0.6667, 0.2601], ["H", 0.6667, 0.1667, 0.2601], ["H", 0.8333, 0.5, 0.2601], ["H", 0.0, 0.8333, 0.2601], ["H", 1.0, 0.3333, 0.2601], ["O", 0.0981, 0.2852, 0.7461], ["O", 0.0282, 0.3185, 0.9165], ["O", 0.7367, 0.7085, 0.6871], ["Y", 0.8607, 0.5185, 0.7214], ["O", 0.1441, 0.276, 0.9641], ["O", 0.4342, 0.9171, 0.8638], ["O", 0.1424, 0.4714, 0.6976], ["O", 0.4766, 0.9981, 0.9603], ["O", 0.514, 0.5189, 0.6463], ["O", 0.3007, 0.3155, 0.695], ["O", 0.2774, 0.6173, 0.9069], ["Ta", 0.1295, 0.4578, 0.7391], ["O", 0.2019, 0.6499, 0.8337], ["O", 0.8627, 0.335, 0.6969], ["Y", 0.3799, 0.6997, 0.8619], ["O", 0.9318, 0.931, 0.7962], ["Ta", 0.8763, 0.845, 0.76], ["Ta", 0.9038, 0.9844, 0.8805], ["O", 0.5109, 0.0126, 0.6455], ["O", 0.7917, 0.0424, 0.8634], ["O", 0.6257, 0.0545, 0.755], ["O", 0.1642, 0.009, 0.6923], ["Ta", 0.4133, 0.0692, 0.8672], ["O", 0.2556, 0.4562, 0.8548], ["Y", 0.8293, 0.9423, 0.6789], ["Y", 0.7775, 0.2324, 0.8581], ["O", 0.8466, 0.6509, 0.6418], ["O", 0.4718, 0.4885, 0.7982], ["O", 0.7528, 0.6046, 0.8163], ["Ta", 0.1424, 0.3127, 0.882], ["O", 0.034, 0.5102, 0.9624], ["O", 0.5582, 0.7156, 0.8395], ["Ta", 0.232, 0.0196, 0.7705], ["O", 0.3608, 0.9695, 0.7588], ["O", 0.4172, 0.1093, 0.9072], ["Y", 0.594, 0.8635, 0.7366], ["O", 0.4791, 0.7199, 0.6984], ["O", 0.1585, 0.4086, 0.7974], ["Ta", 0.6193, 0.6534, 0.8087], ["O", 0.9883, 0.5499, 0.914], ["Ta", 0.5398, 0.1605, 0.7485], ["O", 0.1887, 0.1515, 0.7959], ["Y", 0.6528, 0.2137, 0.6732], ["O", 0.7358, 0.3601, 0.9594], ["O", 0.6581, 0.3627, 0.6425], ["O", 0.865, 0.2059, 0.9598], ["Ta", 0.1753, 0.8487, 0.6826], ["O", 0.8507, 0.6637, 0.7567], ["O", 0.2833, 0.1018, 0.9616], ["O", 0.2329, 0.8332, 0.9125], ["O", 0.007, 0.1712, 0.6869], ["O", 0.9032, 0.4011, 0.8218], ["Ta", 0.7574, 0.8103, 0.9373], ["O", 0.0039, 0.0125, 0.6463], ["O", 0.6807, 0.4365, 0.6944], ["Ta", 0.6877, 0.5534, 0.6643], ["O", 0.0727, 0.9407, 0.7474], ["O", 0.8318, 0.1901, 0.6466], ["O", 0.1678, 0.3344, 0.647], ["O", 0.945, 0.8894, 0.8509], ["Ta", 0.8705, 0.3656, 0.9341], ["Ta", 0.1803, 0.1697, 0.6714], ["Ta", 0.4991, 0.8549, 0.6687], ["O", 0.5669, 0.6828, 0.9182], ["O", 0.6538, 0.8544, 0.6457], ["O", 0.2503, 0.052, 0.8515], ["O", 0.6884, 0.3454, 0.7589], ["O", 0.006, 0.3516, 0.865], ["O", 0.4567, 0.4881, 0.9622], ["Ta", 0.0912, 0.015, 0.8262], ["O", 0.0743, 0.1214, 0.9047], ["Ta", 0.1006, 0.4607, 0.829], ["Ta", 0.3308, 0.9906, 0.9401], ["O", 0.3138, 0.5536, 0.7495], ["O", 0.0183, 0.4738, 0.6447], ["Ta", 0.9956, 0.1538, 0.9408], ["O", 0.6525, 0.8482, 0.964], ["O", 0.3464, 0.8641, 0.6913], ["O", 0.0806, 0.1599, 0.8532], ["O", 0.5691, 0.2052, 0.8491], ["Ta", 0.394, 0.5518, 0.9323], ["Ta", 0.9885, 0.3281, 0.6701], ["O", 0.9967, 0.5025, 0.756], ["O", 0.3634, 0.6885, 0.6457], ["Y", 0.2968, 0.3524, 0.7717], ["O", 0.9542, 0.9819, 0.9615], ["O", 0.387, 0.2078, 0.7612], ["O", 0.1639, 0.9117, 0.8046], ["O", 0.8211, 0.0053, 0.9199], ["O", 0.3082, 0.1758, 0.644], ["O", 0.6688, 0.7692, 0.7743], ["O", 0.0355, 0.696, 0.7008], ["O", 0.7628, 0.2797, 0.9024], ["O", 0.1596, 0.8258, 0.6438], ["Y", 0.3476, 0.5174, 0.6766], ["Y", 0.832, 0.4962, 0.7898], ["O", 0.1858, 0.8097, 0.9626], ["O", 0.8141, 0.9148, 0.7297], ["O", 0.6519, 0.9866, 0.6932], ["O", 0.5177, 0.1569, 0.7102], ["O", 0.3077, 0.3939, 0.9074], ["Ta", 0.1614, 0.6582, 0.9324], ["O", 0.3127, 0.6372, 0.9592], ["O", 0.8312, 0.8075, 0.8993], ["O", 0.8014, 0.6964, 0.9599]]}, "structure_after_r2scan": {"lattice_angstrom": [[9.567, 5.524, 0.0], [-9.567, 5.524, 0.0], [0.0, 0.0, 46.327]], "sites_fractional": [["Ga", 0.0023, 0.5, 0.606], ["Ga", 0.1667, 0.8348, 0.6041], ["Ga", 0.0016, 0.0028, 0.6062], ["Ga", 0.1669, 0.3341, 0.6058], ["Ga", 0.3357, 0.6709, 0.606], ["Ga", 0.3323, 0.1696, 0.6048], ["Ga", 0.5009, 0.5018, 0.6054], ["Ga", 0.6657, 0.8364, 0.6057], ["Ga", 0.5015, 0.0047, 0.6053], ["Ga", 0.6681, 0.3395, 0.6039], ["Ga", 0.8391, 0.6685, 0.6029], ["Ga", 0.8333, 0.1695, 0.6058], ["N", 0.1684, 0.6676, 0.592], ["N", 0.3345, 0.003, 0.5918], ["N", 0.1657, 0.1691, 0.5911], ["N", 0.3342, 0.5025, 0.5927], ["N", 0.5002, 0.837, 0.5914], ["N", 0.4986, 0.3362, 0.591], ["N", 0.6682, 0.6698, 0.5921], ["N", 0.8332, 0.0023, 0.5924], ["N", 0.6679, 0.1704, 0.5917], ["N", 0.8389, 0.5012, 0.5904], ["N", 0.0025, 0.8381, 0.591], ["N", 0.0012, 0.3328, 0.5915], ["Ga", 0.1668, 0.6662, 0.5498], ["Ga", 0.3339, 0.0007, 0.5497], ["Ga", 0.1661, 0.167, 0.5496], ["Ga", 0.3332, 0.5001, 0.55], ["Ga", 0.5, 0.8338, 0.5496], ["Ga", 0.4995, 0.3337, 0.5493], ["Ga", 0.6665, 0.6673, 0.5497], ["Ga", 0.8336, 0.0005, 0.5501], ["Ga", 0.6671, 0.167, 0.5497], ["Ga", 0.8346, 0.4998, 0.549], ["Ga", 0.0006, 0.8347, 0.5492], ["Ga", 0.0001, 0.333, 0.5498], ["N", 0.0, 0.5, 0.5358], ["N", 0.1667, 0.8333, 0.5358], ["N", 0.0, 0.0, 0.5358], ["N", 0.1667, 0.3333, 0.5358], ["N", 0.3333, 0.6667, 0.5358], ["N", 0.3333, 0.1667, 0.5358], ["N", 0.5, 0.5, 0.5358], ["N", 0.6667, 0.8333, 0.5358], ["N", 0.5, 0.0, 0.5358], ["N", 0.6667, 0.3333, 0.5358], ["N", 0.8333, 0.6667, 0.5358], ["N", 0.8333, 0.1667, 0.5358], ["Ga", 0.0, 0.5, 0.4935], ["Ga", 0.1667, 0.8333, 0.4935], ["Ga", 0.0, 0.0, 0.4935], ["Ga", 0.1667, 0.3333, 0.4935], ["Ga", 0.3333, 0.6667, 0.4935], ["Ga", 0.3333, 0.1667, 0.4935], ["Ga", 0.5, 0.5, 0.4935], ["Ga", 0.6667, 0.8333, 0.4935], ["Ga", 0.5, 0.0, 0.4935], ["Ga", 0.6667, 0.3333, 0.4935], ["Ga", 0.8333, 0.6667, 0.4935], ["Ga", 0.8333, 0.1667, 0.4935], ["N", 0.1667, 0.6667, 0.4797], ["N", 0.3333, 1.0, 0.4797], ["N", 0.1667, 0.1667, 0.4797], ["N", 0.3333, 0.5, 0.4797], ["N", 0.5, 0.8333, 0.4797], ["N", 0.5, 0.3333, 0.4797], ["N", 0.6667, 0.6667, 0.4797], ["N", 0.8333, 1.0, 0.4797], ["N", 0.6667, 0.1667, 0.4797], ["N", 0.8333, 0.5, 0.4797], ["N", 0.0, 0.8333, 0.4797], ["N", 1.0, 0.3333, 0.4797], ["Ga", 0.1667, 0.6667, 0.4375], ["Ga", 0.3333, 1.0, 0.4375], ["Ga", 0.1667, 0.1667, 0.4375], ["Ga", 0.3333, 0.5, 0.4375], ["Ga", 0.5, 0.8333, 0.4375], ["Ga", 0.5, 0.3333, 0.4375], ["Ga", 0.6667, 0.6667, 0.4375], ["Ga", 0.8333, 1.0, 0.4375], ["Ga", 0.6667, 0.1667, 0.4375], ["Ga", 0.8333, 0.5, 0.4375], ["Ga", 0.0, 0.8333, 0.4375], ["Ga", 1.0, 0.3333, 0.4375], ["N", 0.0, 0.5, 0.4236], ["N", 0.1667, 0.8333, 0.4236], ["N", 0.0, 0.0, 0.4236], ["N", 0.1667, 0.3333, 0.4236], ["N", 0.3333, 0.6667, 0.4236], ["N", 0.3333, 0.1667, 0.4236], ["N", 0.5, 0.5, 0.4236], ["N", 0.6667, 0.8333, 0.4236], ["N", 0.5, 0.0, 0.4236], ["N", 0.6667, 0.3333, 0.4236], ["N", 0.8333, 0.6667, 0.4236], ["N", 0.8333, 0.1667, 0.4236], ["Ga", 0.0, 0.5, 0.3814], ["Ga", 0.1667, 0.8333, 0.3814], ["Ga", 0.0, 0.0, 0.3814], ["Ga", 0.1667, 0.3333, 0.3814], ["Ga", 0.3333, 0.6667, 0.3814], ["Ga", 0.3333, 0.1667, 0.3814], ["Ga", 0.5, 0.5, 0.3814], ["Ga", 0.6667, 0.8333, 0.3814], ["Ga", 0.5, 0.0, 0.3814], ["Ga", 0.6667, 0.3333, 0.3814], ["Ga", 0.8333, 0.6667, 0.3814], ["Ga", 0.8333, 0.1667, 0.3814], ["N", 0.1667, 0.6667, 0.3676], ["N", 0.3333, 1.0, 0.3676], ["N", 0.1667, 0.1667, 0.3676], ["N", 0.3333, 0.5, 0.3676], ["N", 0.5, 0.8333, 0.3676], ["N", 0.5, 0.3333, 0.3676], ["N", 0.6667, 0.6667, 0.3676], ["N", 0.8333, 1.0, 0.3676], ["N", 0.6667, 0.1667, 0.3676], ["N", 0.8333, 0.5, 0.3676], ["N", 0.0, 0.8333, 0.3676], ["N", 1.0, 0.3333, 0.3676], ["H", 0.3333, 1.0, 0.3456], ["H", 0.1667, 0.1667, 0.3456], ["H", 0.3333, 0.5, 0.3456], ["H", 0.5, 0.8333, 0.3456], ["H", 0.6667, 0.6667, 0.3456], ["H", 0.6667, 0.1667, 0.3456], ["H", 0.8333, 0.5, 0.3456], ["H", 0.0, 0.8333, 0.3456], ["H", 1.0, 0.3333, 0.3456], ["Ga", 0.0041, 0.5009, 0.0013], ["Ga", 0.1672, 0.828, 0.0019], ["Ga", 0.9974, 0.9953, 0.0011], ["Ga", 0.1649, 0.3275, 0.0022], ["Ga", 0.3308, 0.6614, 0.9999], ["Ga", 0.3276, 0.1595, 0.0002], ["Ga", 0.4971, 0.4968, 0.001], ["Ga", 0.6633, 0.8327, 0.0018], ["Ga", 0.4988, 0.9974, 0.0006], ["Ga", 0.6746, 0.3362, 0.9973], ["Ga", 0.8294, 0.6675, 0.9986], ["Ga", 0.8341, 0.1685, 0.0003], ["N", 0.169, 0.6642, 0.0153], ["N", 0.333, 0.9969, 0.0148], ["N", 0.1647, 0.16, 0.0152], ["N", 0.3303, 0.4961, 0.0146], ["N", 0.4947, 0.8299, 0.0141], ["N", 0.5016, 0.3287, 0.0115], ["N", 0.6633, 0.664, 0.0144], ["N", 0.8323, 0.0014, 0.0144], ["N", 0.6666, 0.1667, 0.0127], ["N", 0.8355, 0.5038, 0.013], ["N", 0.9992, 0.8295, 0.0134], ["N", 0.9994, 0.3322, 0.0149], ["Ga", 0.1674, 0.6663, 0.0567], ["Ga", 0.3334, 0.9998, 0.0564], ["Ga", 0.1665, 0.1655, 0.0567], ["Ga", 0.3329, 0.5, 0.0564], ["Ga", 0.4987, 0.8327, 0.0561], ["Ga", 0.5007, 0.3323, 0.0551], ["Ga", 0.6666, 0.6663, 0.0561], ["Ga", 0.8334, 0.0008, 0.0563], ["Ga", 0.6668, 0.1671, 0.0555], ["Ga", 0.8335, 0.501, 0.0554], ["Ga", 0.9996, 0.8325, 0.0559], ["Ga", 0.9999, 0.3332, 0.0565], ["N", 0.0, 0.5, 0.0699], ["N", 0.1667, 0.8333, 0.0699], ["N", 0.0, 0.0, 0.0699], ["N", 0.1667, 0.3333, 0.0699], ["N", 0.3333, 0.6667, 0.0699], ["N", 0.3333, 0.1667, 0.0699], ["N", 0.5, 0.5, 0.0699], ["N", 0.6667, 0.8333, 0.0699], ["N", 0.5, 0.0, 0.0699], ["N", 0.6667, 0.3333, 0.0699], ["N", 0.8333, 0.6667, 0.0699], ["N", 0.8333, 0.1667, 0.0699], ["Ga", 0.0, 0.5, 0.1121], ["Ga", 0.1667, 0.8333, 0.1121], ["Ga", 0.0, 0.0, 0.1121], ["Ga", 0.1667, 0.3333, 0.1121], ["Ga", 0.3333, 0.6667, 0.1121], ["Ga", 0.3333, 0.1667, 0.1121], ["Ga", 0.5, 0.5, 0.1121], ["Ga", 0.6667, 0.8333, 0.1121], ["Ga", 0.5, 0.0, 0.1121], ["Ga", 0.6667, 0.3333, 0.1121], ["Ga", 0.8333, 0.6667, 0.1121], ["Ga", 0.8333, 0.1667, 0.1121], ["N", 0.1667, 0.6667, 0.1259], ["N", 0.3333, 1.0, 0.1259], ["N", 0.1667, 0.1667, 0.1259], ["N", 0.3333, 0.5, 0.1259], ["N", 0.5, 0.8333, 0.1259], ["N", 0.5, 0.3333, 0.1259], ["N", 0.6667, 0.6667, 0.1259], ["N", 0.8333, 1.0, 0.1259], ["N", 0.6667, 0.1667, 0.1259], ["N", 0.8333, 0.5, 0.1259], ["N", 0.0, 0.8333, 0.1259], ["N", 1.0, 0.3333, 0.1259], ["Ga", 0.1667, 0.6667, 0.1682], ["Ga", 0.3333, 1.0, 0.1682], ["Ga", 0.1667, 0.1667, 0.1682], ["Ga", 0.3333, 0.5, 0.1682], ["Ga", 0.5, 0.8333, 0.1682], ["Ga", 0.5, 0.3333, 0.1682], ["Ga", 0.6667, 0.6667, 0.1682], ["Ga", 0.8333, 1.0, 0.1682], ["Ga", 0.6667, 0.1667, 0.1682], ["Ga", 0.8333, 0.5, 0.1682], ["Ga", 0.0, 0.8333, 0.1682], ["Ga", 1.0, 0.3333, 0.1682], ["N", 0.0, 0.5, 0.182], ["N", 0.1667, 0.8333, 0.182], ["N", 0.0, 0.0, 0.182], ["N", 0.1667, 0.3333, 0.182], ["N", 0.3333, 0.6667, 0.182], ["N", 0.3333, 0.1667, 0.182], ["N", 0.5, 0.5, 0.182], ["N", 0.6667, 0.8333, 0.182], ["N", 0.5, 0.0, 0.182], ["N", 0.6667, 0.3333, 0.182], ["N", 0.8333, 0.6667, 0.182], ["N", 0.8333, 0.1667, 0.182], ["Ga", 0.0, 0.5, 0.2242], ["Ga", 0.1667, 0.8333, 0.2242], ["Ga", 0.0, 0.0, 0.2242], ["Ga", 0.1667, 0.3333, 0.2242], ["Ga", 0.3333, 0.6667, 0.2242], ["Ga", 0.3333, 0.1667, 0.2242], ["Ga", 0.5, 0.5, 0.2242], ["Ga", 0.6667, 0.8333, 0.2242], ["Ga", 0.5, 0.0, 0.2242], ["Ga", 0.6667, 0.3333, 0.2242], ["Ga", 0.8333, 0.6667, 0.2242], ["Ga", 0.8333, 0.1667, 0.2242], ["N", 0.1667, 0.6667, 0.2381], ["N", 0.3333, 1.0, 0.2381], ["N", 0.1667, 0.1667, 0.2381], ["N", 0.3333, 0.5, 0.2381], ["N", 0.5, 0.8333, 0.2381], ["N", 0.5, 0.3333, 0.2381], ["N", 0.6667, 0.6667, 0.2381], ["N", 0.8333, 1.0, 0.2381], ["N", 0.6667, 0.1667, 0.2381], ["N", 0.8333, 0.5, 0.2381], ["N", 0.0, 0.8333, 0.2381], ["N", 1.0, 0.3333, 0.2381], ["H", 0.3333, 1.0, 0.2601], ["H", 0.1667, 0.1667, 0.2601], ["H", 0.3333, 0.5, 0.2601], ["H", 0.5, 0.8333, 0.2601], ["H", 0.6667, 0.6667, 0.2601], ["H", 0.6667, 0.1667, 0.2601], ["H", 0.8333, 0.5, 0.2601], ["H", 0.0, 0.8333, 0.2601], ["H", 1.0, 0.3333, 0.2601], ["O", 0.1009, 0.2737, 0.746], ["O", 0.0299, 0.3154, 0.9165], ["O", 0.7319, 0.7051, 0.6865], ["Y", 0.8641, 0.5146, 0.7212], ["O", 0.1432, 0.2742, 0.9643], ["O", 0.4389, 0.9061, 0.8654], ["O", 0.1442, 0.4656, 0.698], ["O", 0.4805, 0.9996, 0.9605], ["O", 0.5144, 0.5157, 0.6463], ["O", 0.3065, 0.315, 0.6943], ["O", 0.2819, 0.6165, 0.9068], ["Ta", 0.131, 0.4465, 0.7395], ["O", 0.2101, 0.6433, 0.8329], ["O", 0.8642, 0.3317, 0.6966], ["Y", 0.3873, 0.6919, 0.8612], ["O", 0.939, 0.9313, 0.7951], ["Ta", 0.8846, 0.8427, 0.7592], ["Ta", 0.9107, 0.9861, 0.8804], ["O", 0.5134, 0.0122, 0.6455], ["O", 0.7969, 0.042, 0.8634], ["O", 0.6332, 0.0517, 0.7557], ["O", 0.1607, 0.0059, 0.6917], ["Ta", 0.413, 0.0552, 0.8684], ["O", 0.2586, 0.4475, 0.8545], ["Y", 0.8327, 0.9411, 0.6782], ["Y", 0.7799, 0.2299, 0.8577], ["O", 0.8459, 0.6495, 0.6417], ["O", 0.4772, 0.4856, 0.7971], ["O", 0.7589, 0.6011, 0.8155], ["Ta", 0.1459, 0.3081, 0.883], ["O", 0.0377, 0.509, 0.9623], ["O", 0.5656, 0.7132, 0.8383], ["Ta", 0.2358, 0.0092, 0.7716], ["O", 0.3693, 0.964, 0.7612], ["O", 0.4217, 0.1076, 0.9077], ["Y", 0.6039, 0.8634, 0.7366], ["O", 0.4791, 0.7205, 0.6989], ["O", 0.1568, 0.3977, 0.797], ["Ta", 0.6257, 0.6496, 0.8076], ["O", 0.9931, 0.5505, 0.9138], ["Ta", 0.5446, 0.1557, 0.7495], ["O", 0.1986, 0.1413, 0.7977], ["Y", 0.655, 0.2119, 0.6734], ["O", 0.738, 0.3618, 0.9591], ["O", 0.6608, 0.3609, 0.6424], ["O", 0.8641, 0.2042, 0.9596], ["Ta", 0.1739, 0.8462, 0.6822], ["O", 0.8572, 0.6606, 0.7561], ["O", 0.285, 0.1022, 0.9618], ["O", 0.2378, 0.8342, 0.9124], ["O", 0.0096, 0.1702, 0.6864], ["O", 0.9086, 0.3973, 0.8219], ["Ta", 0.7625, 0.8062, 0.937], ["O", 0.0051, 0.0135, 0.6454], ["O", 0.6826, 0.434, 0.6946], ["Ta", 0.6877, 0.5496, 0.6643], ["O", 0.0823, 0.9308, 0.7469], ["O", 0.8345, 0.1888, 0.6463], ["O", 0.1699, 0.335, 0.6468], ["O", 0.9356, 0.8828, 0.8498], ["Ta", 0.8736, 0.367, 0.9341], ["Ta", 0.1824, 0.1693, 0.6712], ["Ta", 0.5005, 0.8543, 0.6689], ["O", 0.5739, 0.6801, 0.917], ["O", 0.6547, 0.8542, 0.6454], ["O", 0.247, 0.0305, 0.8526], ["O", 0.6924, 0.341, 0.7597], ["O", 0.0096, 0.3419, 0.8645], ["O", 0.4622, 0.4898, 0.9622], ["Ta", 0.0923, 0.0005, 0.8267], ["O", 0.079, 0.1207, 0.906], ["Ta", 0.1058, 0.4538, 0.829], ["Ta", 0.3337, 0.9911, 0.9406], ["O", 0.3159, 0.541, 0.749], ["O", 0.0192, 0.4729, 0.6445], ["Ta", 0.9943, 0.1503, 0.9413], ["O", 0.6528, 0.8425, 0.9631], ["O", 0.3466, 0.8646, 0.6906], ["O", 0.0846, 0.1487, 0.8548], ["O", 0.5661, 0.1907, 0.8495], ["Ta", 0.4006, 0.5546, 0.9324], ["Ta", 0.991, 0.3274, 0.6698], ["O", 1.0, 0.4962, 0.7557], ["O", 0.3662, 0.6877, 0.6458], ["Y", 0.2989, 0.3421, 0.7722], ["O", 0.9549, 0.9788, 0.9616], ["O", 0.3881, 0.1988, 0.7609], ["O", 0.1575, 0.8938, 0.8048], ["O", 0.8227, 0.0021, 0.9195], ["O", 0.3086, 0.1744, 0.6435], ["O", 0.6763, 0.7654, 0.7733], ["O", 0.0329, 0.6918, 0.6998], ["O", 0.7696, 0.2817, 0.9021], ["O", 0.1596, 0.8254, 0.6434], ["Y", 0.3509, 0.5174, 0.6772], ["Y", 0.8408, 0.4939, 0.7897], ["O", 0.188, 0.8097, 0.9625], ["O", 0.8243, 0.9141, 0.7291], ["O", 0.6562, 0.9852, 0.693], ["O", 0.5247, 0.1521, 0.7113], ["O", 0.3117, 0.3951, 0.9079], ["Ta", 0.1665, 0.6591, 0.9321], ["O", 0.3169, 0.6387, 0.9591], ["O", 0.8492, 0.8106, 0.9007], ["O", 0.8044, 0.692, 0.9598]]}, "definitions": "The barrier for holes is the channel's valence edge less the insulator's, and that for electrons is the insulator's conduction edge less the channel's. By our own rule, the glass's valence edge passes over one filled level for every 20 anions, which in oxides usually puts it 0.2 to 0.7 eV under the highest, and with nitrogen can put it further. Its conduction edge passes over up to as many empty levels that are spread over fewer than ten atoms.", "run_times": ["r²SCAN and HSE06 on the channel's crystal (4 atoms): 11 s on 16 vCPUs (Intel Xeon).", "melt, quench and vibrations of the glass with PET-MAD, 6 runs (96 atoms): 1,650 to 1,811 s each on 4 vCPUs (AMD EPYC).", "r²SCAN relaxation of the glass in the DFT code, 6 runs (96 atoms): 253 to 549 s each on 16 vCPUs (AMD EPYC, Intel Xeon).", "levels of the glass in the DFT code, once with HSE06 and twice with dielectric-dependent PBE0, 6 runs (96 atoms): 205 to 773 s each on 16 vCPUs (AMD EPYC, Intel Xeon).", "melt and quench of the insulator on the channel with PET-MAD, 10 runs (273 atoms): 697 to 4,162 s each on 16 vCPUs (AMD EPYC, Intel Xeon).", "r²SCAN relaxation of the stack in the DFT code, 10 runs (363 atoms): 360 to 824 s each on 16 vCPUs (AMD EPYC, Intel Xeon)."]}